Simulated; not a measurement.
{"formula": "Cu2TeS", "space_group": "P-4m2", "property": "band gap", "method": {"name": "HSE06, without phonons or spin–orbit coupling", "program": "dft", "known_error": "In our tests HSE06 closed several narrow gaps, of up to 0.3 eV, and an optical one of 0.75 eV. A zero can also be false where the real crystal has a lower symmetry."}, "notes": ["The calculation keeps the crystal's symmetry, so it could miss a gap that needs orbitals or charges to order, or atoms to pair."], "values": {"band_gap_eV": 0.0, "band_gap_with_spin_orbit_eV": null}, "structure": {"cell": {"a": 3.81, "c": 5.689}, "sites": [["Cu", "2g", 0, 0.5, 0.2967], ["Te", "1a", 0, 0, 0], ["S", "1c", 0.5, 0.5, 0.5]], "relaxed_in": "r²SCAN", "starting_structure": "a calculated one from the Alexandria database"}, "ground_state": {"method": "r²SCAN", "program": "dft", "energy_above_hull_meV_per_atom": 1, "band_gap_eV": 0.0, "band_gap_with_spin_orbit_eV": 0.0, "magnetic_order": "none"}, "notes_on_the_results": {"notes": ["HSE06 with spin–orbit coupling wasn't run, since so plain a metal would have no gap with it either."]}, "run_times": {"this_property": ["HSE06 single point with band energies (4 atoms, 245 k-points, bands at 4 k-points): 41 s on 16 vCPUs (AMD EPYC).", "HSE06 single point (4 atoms, 245 k-points): 16 s on 16 vCPUs (AMD EPYC).", "Together these used 15 vCPU-minutes."]}}